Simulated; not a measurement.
{"formula": "Mg6CrVO8", "space_group": "P4/mmm", "property": "phonon spectrum", "method": {"name": "harmonic phonons by finite displacements in r²SCAN+U", "program": "Our DFT code for the forces and phonopy 4.13 for the interpolation, with our own scripts for the force constants and sums", "known_error": "In our tests of r²SCAN, 11 of 136 crystals with a measured structure had an imaginary mode, and in 7 crystals whose lowest mode was at 20i to 73i cm⁻¹, VASP's lay within 9 cm⁻¹ of it."}, "notes": ["The force constants are from frozen waves at 6 distinct wavevectors, on a superlattice that is at least 12 Å across.", "In its magnetic state the force constants repeat in a cell 2 times the primitive one, in which modes are counted.", "The electrons are smeared by 0.15 eV, which weakens any anomaly that comes from the Fermi surface.", "The modes are counted in a larger cell than the crystal's primitive one, and each wave holds several of the crystal's own. So Γ, the zone's boundary and a wave that doubles the cell are here the larger cell's, and no frequency counts as the crystal's value at one of those.", "r²SCAN can invent an imaginary mode in a magnetic metal: in our test it gave a stable ferromagnet (hcp Co) a large one, in two programs.", "The k-points can move a metal's low modes far: in our tests a denser mesh raised one by half in one metal, and made a large imaginary one real in another.", "A negative frequency is an imaginary one.", "Wavevectors q are in the reciprocal axes of the conventional cell.", "The remaining notes are on the crystal's structure and ground state.", "r²SCAN+U can choose the wrong magnetic order, or give one to a crystal that really has none."], "caution": "Some of these results are doubtful; see the notes after them.", "structure": {"cell": {"a": 4.27, "c": 8.428}, "sites": [["Mg", "1a", 0, 0, 0], ["Mg", "1b", 0, 0, 0.5], ["Mg", "4i", 0, 0.5, 0.2488], ["Cr", "1c", 0.5, 0.5, 0], ["V", "1d", 0.5, 0.5, 0.5], ["O", "2e", 0, 0.5, 0.5], ["O", "2f", 0, 0.5, 0], ["O", "2g", 0, 0, 0.2503], ["O", "2h", 0.5, 0.5, 0.2474]], "relaxed_in": "r²SCAN+U (U = 1 eV on Cr and 1 eV on V)", "starting_structure": "a calculated one from the Materials Project"}, "values": {"has_imaginary_modes": null, "most_imaginary_frequency_cm-1": null, "most_imaginary_at": null, "highest_frequency_cm-1": null, "dispersion_in_the_larger_cell_cm-1": null, "density_of_states": null, "mean_frequency_cm-1": null, "zero_point_energy_meV_per_atom": null, "vibrational_entropy_J_per_K_mol_atoms": null, "isochoric_heat_capacity_J_per_K_mol_atoms": null}, "ground_state": {"method": "r²SCAN+U", "program": "our DFT code", "energy_above_hull_meV_per_atom": 89, "magnetic_order": "antiferromagnetic"}, "notes_on_the_results": {"notes": ["The imaginary modes weren't calculated again with more k-points, although too few can make one where the bands are steep.", "There are imaginary modes at 3 of the 6 wavevectors that were calculated. The lowest calculated mode is 1311i cm⁻¹ at Γ. It has 78% of its kinetic energy on O and 22% on Mg, and moves the atoms mostly perpendicular to c. O moves furthest. So the crystal, as calculated, would distort at 0 K. But the noise in the force constants is put at 10.62 eV/Å², far above the usual. With a Hubbard U that can mean that the slightest shifts rearrange the electrons, so that the forces aren't proportional to them. The size of that frequency then means little.", "At Γ the optical modes are at 1311i, 180 (×2), 203 (×2), 212, 230 (×2), 238 (×3), 244, 250, 252, 255 (×2), 260 (×2), 262, 266, 273, 276 (×2), 291, 299, 301 (×2), 318 (×2), 319 (×2), 320, 320, 328, 329, 332 (×2), 335, 335, 336 (×2), 339, 351 (×2), 357 (×2), 362 (×2), 366, 371 (×2), 372, 375, 380 (×2), 397, 401 (×2), 411, 411 (×2), 435, 437 (×2), 442, 457, 457 (×2), 462, 463 (×2), 468 (×2), 470, 495 (×2), 498, 499, 516 (×2), 519, 525 (×2), 531, 534 (×2), 534, 536, 540, 558, 623, 637 and 971 cm⁻¹.", "On the zone's boundary, where a wave doubles the cell, the lowest mode at each point is 590i cm⁻¹ at q = (1/2, 0, 0), 590i cm⁻¹ at q = (1/2, 0, 1/2), 94 cm⁻¹ at q = (1/4, 1/4, 1/2), 101 cm⁻¹ at q = (1/4, 1/4, 0) and 105 cm⁻¹ at q = (0, 0, 1/2).", "The sums over the modes don't count as values, since they need every mode to be real. With every imaginary mode, which is 1.9% of all, taken as a real one of the same size, the sums over the zone give a mean frequency of 373 cm⁻¹, a zero-point energy of 69.3 meV per atom, and at 298 K an entropy of 15.1 and a heat capacity of 19.0 J/(K·mol of atoms).", "With a Hubbard U, so large an imaginary mode, beside unusually noisy force constants, probably means that the electrons' calculated state is itself unstable, or nearly so, to an order of charges or orbitals that its cell or symmetry leaves out. It then doesn't show that the real crystal distorts. So none of its frequencies counts as a value.", "It's calculated as a metal, without LO–TO splitting, so if the real crystal has a gap, the top of each band of modes may be too low.", "The forces are those of its calculated antiferromagnetic order at 0 K.", "The dispersion's lines are in the reciprocal axes of the conventional cell, and run from Γ up to the wave that doubles the cell in which modes are counted, so each point also has the modes that are folded onto it. A point with * is interpolated, which is least sure for the lowest branches, and can make a real mode imaginary. Only the lowest and the highest modes are listed, and … stands for the rest.", "The remaining notes are on the crystal's structure and ground state.", "Another structure of this formula, one from the Materials Project in space group P4/mmm too but with its atoms arranged differently, lies 9 meV per atom below the crystal.", "The lowest calculated mixture of competing phases rests on the fitted energy of Cr, with which that metal's compounds are usually off by 0.1 eV for each of its atoms, and seldom by over 0.3. Alloys and other metal-rich compounds of Cr are left out in r²SCAN+U, and one of them might lower the mixture.", "The crystal comes out as a metal with its U, which suits insulators: a U favours moments, and an order of charges or orbitals that would open a gap can be missed."]}, "run_times": {"this_property": ["Our DFT code, r²SCAN+U single point, 37 runs (64 atoms, 108 k-points, spin-polarised): 55 s to 15 min each on 16 vCPUs, summing to 3.5 h.", "Our DFT code, r²SCAN+U single point, 44 runs (128 atoms, 54 k-points, spin-polarised): 5.6 to 14 min each on 32 vCPUs (Intel Xeon), summing to 6.0 h.", "phonopy, phonon spectrum and thermal properties from given force constants (32 atoms): 3 s on 4 vCPUs (AMD EPYC).", "phonopy, phonon density of states from given force constants (32 atoms): 2 s on 4 vCPUs (AMD EPYC).", "phonopy, phonon dispersion from given force constants (32 atoms): 2 s on 4 vCPUs (AMD EPYC).", "Together these used 250 vCPU-hours."]}}